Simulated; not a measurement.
{"formula": "C22H24N4O4Zn", "space_group": "P-1", "property": "spin–orbit splittings at the band edges", "method": {"name": "r²SCAN with spin–orbit coupling", "program": "dft", "known_error": "In our tests on 11 semiconductors with no atom heavier than tellurium, r²SCAN's split-off energies were typically 5% under the measured ones (in Carrier and Wei, arXiv:cond-mat/0403409), while its gaps are usually too narrow, and its spin splittings have had only one test against measurement (Sakano et al., arXiv:1205.3005)."}, "notes": ["The bands, and so the gap, were made self-consistent with spin–orbit coupling, with no atom moved.", "The crystal has an inversion, which with time reversal keeps every level twofold, so no band's spins are split.", "Coordinates of k are in the reciprocal axes of the conventional cell.", "The remaining notes are on the crystal's structure and ground state.", "The gap in r²SCAN+rVV10 is typically 20 to 30% too narrow, by our tests."], "values": {"r²SCAN_gap_without_the_coupling_eV": 1.87, "r²SCAN_gap_with_the_coupling_eV": 1.87, "valence_top_at": "zone-boundary point k = (0, 0.5, 0)", "conduction_bottom_at": "near k = (0, 0.04, 0.5)", "valence_spin_splitting_meV": 0, "valence_spin_splitting_coefficient_α_eV_Å": 0, "conduction_spin_splitting_meV": 0, "conduction_spin_splitting_coefficient_α_eV_Å": 0}, "structure": {"cell": {"a": 6.877, "b": 8.17, "c": 9.803, "alpha": 82.42, "beta": 73.13, "gamma": 75.07}, "sites": [["N", "2i", 0.0771, 0.0431, 0.4933], ["N", "2i", 0.2708, 0.8917, 0.8213], ["H", "2i", 0.0796, 0.6785, 0.4084], ["H", "2i", 0.0772, 0.4793, 0.3533], ["H", "2i", 0.0952, 0.7566, 0.7658], ["H", "2i", 0.162, 0.4688, 0.7777], ["H", "2i", 0.1966, 0.956, 0.2887], ["H", "2i", 0.2992, 0.5689, 0.2829], ["H", "2i", 0.3273, 0.3784, 0.0942], ["H", "2i", 0.3037, 0.2391, 0.5286], ["H", "2i", 0.35, 0.5, 0.9281], ["H", "2i", 0.3652, 0.6577, 0.5417], ["H", "2i", 0.471, 0.0169, 0.862], ["H", "2i", 0.5148, 0.2943, 0.9408], ["Zn", "1a", 0, 0, 0], ["C", "2i", 0.0409, 0.696, 0.2], ["C", "2i", 0.1145, 0.3577, 0.8369], ["C", "2i", 0.1287, 0.5972, 0.3184], ["C", "2i", 0.2018, 0.2901, 0.9511], ["C", "2i", 0.2113, 0.0284, 0.37], ["C", "2i", 0.2445, 0.7916, 0.734], ["C", "2i", 0.3566, 0.3727, 0.9793], ["C", "2i", 0.3956, 0.7379, 0.6093], ["C", "2i", 0.3915, 0.1019, 0.3382], ["C", "2i", 0.4216, 0.2061, 0.4293], ["C", "2i", 0.4506, 0.9405, 0.787], ["O", "2i", 0.1168, 0.8218, 0.1417], ["O", "2i", 0.164, 0.1614, 0.0329]], "relaxed_in": "r²SCAN+rVV10", "starting_structure": "a measured one from the Crystallography Open Database"}, "ground_state": {"method": "r²SCAN+rVV10", "program": "dft", "energy_above_hull_meV_per_atom": 207, "magnetic_order": "none"}, "notes_on_the_results": {"notes": ["Without the coupling, neither edge is a threefold level that lies clear of the other bands, so no split-off energy is given.", "The remaining notes are on the crystal's structure and ground state.", "Its volume ends 7% smaller than in the measured structure from which it began. The calculation leaves out thermal and zero-point expansion."]}, "run_times": {"this_property": ["r²SCAN single point, 2 runs (55 atoms): 8 s (18 k-points) and 20 s (96 k-points) on 16 vCPUs (AMD EPYC).", "r²SCAN single point with band energies, 2 runs (55 atoms, 18 k-points): 11 s (bands at 30 k-points) and 22 s (bands at 92 k-points) on 16 vCPUs (AMD EPYC).", "r²SCAN+SOC single point with band energies (55 atoms, 18 k-points, with a search for the band edges over many further k-points): 30 s on 16 vCPUs (AMD EPYC).", "Together these used 24 vCPU-minutes."]}}